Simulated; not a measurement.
{"material": "amorphous SiO₂/largely crystalline HfO₂ with an oxide layer of 75% P and 25% Sr", "family": "dipole layers between amorphous silica and largely crystalline hafnia", "design": {"dopant": "Sr", "codopant": "P", "share": 75}, "added_cations_1e14_per_cm2": {"P": 5.44, "Sr": 1.81}, "method": "Learned potentials made this structure. NEP89 quenched the two films, and PET-MAD relaxed them, and then, with every mass set to 25 u, melted the middle of the stack at 5000 K, held it at 3200 K for 4.5 ps, cooled it to 1400 K in 9 ps and then to 100 K, and relaxed it. r²SCAN at 500 eV (PAW, Γ point, dipole correction) then relaxed it for up to 12 steps, towards 0.12 eV/Å. Atoms tagged 0 stayed where the potentials put them, and those tagged 2 moved as one body. The undoped stacks' and crystalline oxides' values were calculated beforehand in the DFT code, with the same PAW files. A threshold shift is the vacuum step of a blank, which is the same stack with a layer of HfO₂, less this stack's. In trials with P alone, no chain of bonds joined the silica to the hafnia in 3 of 16 cells. The shift of such a cell is that of two separate faces with the oxide between them, and not of a bonded gate stack.", "check_against_measurements": "This method missed its check: for six elements, differences between mean shifts were 0.32 V off, where 0.25 was allowed and predicting no change gives 0.44. That supports a large change's direction, and not its size. The other quantities are unchecked. No measured shift was compared for P. Measured with Sr alone, in other stacks: the most negative of five caps of unknown dose (Kirsch et al., Applied Physics Letters, 2008), whose shifts were 0.25 to 0.6 V in size (Sivasubramani et al., VLSI Symposium 2007).", "limits": "There is no silicon channel, gate metal or fixed charge, and the layer was put at the interface by hand. The potentials have no explicit long-range electrostatics. PET-MAD's energies favour large dipoles more than r²SCAN's do, so it probably exaggerates differences between layers. The slab's free faces can set its gap. The melt's height is fixed by an assumed volume for each oxide, which the added thickness mostly repeats.", "note": "This is one small glass. Its step scatters from glass to glass by 0.6 to 1.2 V, depending on the layer, so only the mean of many is a prediction. A state's shares are as the DFT code divides it among the atoms, and another division would give other shares.", "zero_of_the_shifts": "The blank only adds HfO₂ to HfO₂, which should shift nothing, yet its vacuum step lies 0.26 ± 0.05 V from that of the stack with no layer, for an unknown cause. So the zero of these shifts is unsure by about that much, and those from the blank were mostly more negative than the measured ones.", "threshold_shift_of_all_cells_V": {"mean": -0.526, "standard_error": 0.096, "cells": 126, "mean_from_the_stack_with_no_layer": -0.262}, "r2SCAN": {"vacuum_step_hafnia_less_silica_eV": 0.093, "slab_gap_eV": 3.946, "highest_filled_state_shares": {"O": 0.95, "Si": 0.0, "Hf": 0.05, "P": 0.0, "Sr": 0.0}, "lowest_empty_state_shares": {"O": 0.72, "Si": 0.27, "Hf": 0.0, "P": 0.0, "Sr": 0.01}, "threshold_shift_V": -1.738, "largest_force_left_eV_per_angstrom": 0.12, "dopants": {"P": {"effective_coordination_number": 3.86, "oxygen_bond_angstrom": 1.534, "share_of_its_oxygens_on_Si": 0.09, "share_of_its_oxygens_on_Hf": 0.59}, "Sr": {"effective_coordination_number": 5.45, "oxygen_bond_angstrom": 2.53, "share_of_its_oxygens_on_Si": 0.17, "share_of_its_oxygens_on_Hf": 0.33}}, "Si_O_Si_bridges": 47, "oxygens_on_one_Si": 2, "O_O_bonds": 0}, "structure_from_the_learned_potentials": {"cell_angstrom": [10.5, 10.5, 30.0], "elements": "O O O O O O Si Si Si O O O Si O Si Si Si Si O O O O O Si O O O Si O O Si O O O Si O O O Si O O Si O O O O O Si Si O Si O O O O O Si O O Si O Si O Si Si Si O O Si O O O O Hf Hf O Hf Hf O O Hf O O O Hf O O O O O O O Hf O Hf O O O O O Hf Hf O O O Hf Hf Hf O Hf O Hf O O O Hf O Hf O O O O O Hf O O O O O Hf O O Hf O Hf O O O Hf O O Hf Hf O P O O P Sr O O Sr O O O O O O O P O P P O O O O O P", "tags": "1100110000001101000110000111010110110110110000010000101110000101010101111222211212222121212221212122212221121111211212122121111222121111111122121111111111111111111111111", "positions_angstrom": [[0.858, 5.636, 12.193], [3.154, 5.615, 10.811], [2.245, 6.961, 5.912], [9.739, 0.756, 5.126], [0.272, 1.227, 10.78], [6.928, 10.144, 10.22], [4.377, 3.445, 6.694], [8.325, 4.834, 6.474], [2.793, 5.748, 6.841], [3.972, 4.904, 6.062], [1.731, 2.239, 8.764], [9.006, 8.667, 5.454], [3.858, 0.926, 11.552], [3.685, 9.974, 12.272], [6.05, 4.673, 8.702], [7.832, 0.414, 11.325], [5.438, 9.182, 6.53], [8.047, 7.608, 6.251], [8.058, 1.578, 6.897], [2.62, 1.918, 11.254], [3.508, 8.101, 10.309], [2.16, 9.079, 7.663], [0.265, 2.458, 6.702], [9.608, 6.411, 8.485], [4.755, 3.789, 8.254], [7.04, 4.048, 9.83], [2.675, 7.464, 12.648], [0.124, 10.158, 11.073], [3.973, 8.956, 5.855], [8.977, 4.322, 11.733], [6.451, 1.424, 6.774], [8.173, 1.909, 10.756], [2.793, 4.844, 15.938], [10.213, 9.863, 7.333], [10.35, 4.953, 11.117], [0.73, 3.768, 10.492], [1.187, 9.284, 5.256], [5.42, 6.021, 9.46], [6.192, 2.007, 13.11], [9.506, 5.06, 7.587], [9.724, 5.998, 10.042], [2.474, 5.912, 12.275], [5.422, 9.258, 8.173], [1.712, 4.614, 7.313], [3.032, 2.526, 6.58], [6.487, 8.022, 6.124], [5.645, 2.652, 6.062], [3.876, 6.586, 9.683], [9.346, 2.083, 6.036], [3.34, 6.514, 8.153], [2.411, 8.58, 6.127], [6.914, 4.845, 7.321], [7.042, 0.696, 12.712], [8.411, 7.38, 7.86], [0.188, 9.378, 9.702], [9.14, 10.037, 11.7], [1.366, 2.304, 10.32], [0.404, 7.352, 8.256], [8.251, 6.157, 5.537], [1.647, 2.975, 7.335], [6.047, 0.08, 5.971], [2.812, 8.737, 11.696], [5.942, 1.275, 8.307], [7.764, 3.424, 11.123], [10.173, 9.781, 5.712], [5.681, 10.478, 9.222], [8.738, 3.546, 5.553], [4.45, 0.488, 10.12], [0.667, 8.96, 8.277], [6.784, 3.385, 12.438], [1.332, 9.438, 11.839], [4.716, 1.846, 12.546], [2.033, 4.247, 21.246], [2.01, 4.407, 23.342], [9.007, 4.401, 23.348], [0.258, 0.266, 23.05], [0.264, 6.991, 24.443], [0.427, 9.142, 17.719], [4.502, 9.825, 18.767], [7.261, 5.516, 23.063], [8.181, 1.359, 18.092], [7.261, 0.267, 23.057], [5.513, 5.847, 24.874], [0.243, 2.988, 22.859], [3.76, 1.738, 24.443], [0.023, 9.005, 19.779], [2.008, 0.598, 24.86], [2.998, 5.498, 18.538], [5.507, 3.035, 24.827], [1.95, 9.586, 21.324], [2.018, 8.291, 24.806], [3.777, 8.24, 22.855], [0.255, 1.739, 24.442], [9.216, 8.834, 16.422], [3.768, 6.993, 24.442], [6.762, 6.819, 19.892], [9.014, 8.288, 24.82], [9.049, 0.37, 21.236], [2.014, 5.851, 24.866], [2.002, 3.037, 24.809], [5.514, 9.652, 23.338], [0.52, 0.551, 20.579], [9.01, 0.593, 24.868], [3.763, 0.267, 23.048], [5.518, 8.289, 24.818], [7.069, 0.872, 20.907], [3.721, 10.469, 20.45], [5.513, 4.402, 23.351], [5.794, 4.379, 18.399], [1.478, 1.578, 17.769], [8.786, 4.386, 21.249], [3.656, 3.12, 20.706], [5.505, 0.592, 24.866], [0.355, 2.425, 19.49], [8.848, 5.065, 18.774], [7.258, 1.739, 24.45], [5.634, 9.652, 21.126], [9.009, 9.652, 23.341], [1.897, 0.089, 19.068], [9.016, 5.845, 24.872], [3.768, 2.988, 22.862], [10.326, 4.949, 16.809], [3.765, 5.515, 23.058], [4.137, 4.114, 17.392], [2.394, 1.536, 21.033], [5.015, 1.568, 20.629], [0.685, 2.722, 16.235], [9.001, 3.036, 24.826], [7.256, 2.986, 22.865], [2.012, 9.657, 23.335], [10.024, 0.514, 18.097], [0.26, 5.513, 23.057], [6.087, 8.584, 19.184], [0.388, 6.038, 20.206], [0.106, 4.151, 20.555], [1.596, 10.394, 16.603], [7.34, 10.288, 19.211], [2.18, 7.856, 17.777], [0.992, 7.714, 20.877], [5.384, 4.299, 21.153], [0.258, 8.238, 22.857], [7.266, 6.993, 24.449], [6.95, 4.868, 19.981], [7.267, 8.237, 22.86], [5.582, 1.459, 15.793], [8.797, 2.93, 16.911], [5.049, 0.254, 15.104], [9.92, 3.555, 16.074], [7.367, 5.2, 14.439], [4.587, 7.346, 18.238], [6.675, 1.136, 16.809], [3.842, 9.08, 16.317], [8.26, 6.393, 16.7], [10.23, 7.115, 17.972], [7.492, 7.721, 14.842], [6.862, 8.442, 17.222], [3.733, 7.058, 15.043], [2.873, 7.453, 20.118], [3.046, 2.818, 18.577], [3.15, 7.011, 18.659], [4.504, 2.331, 16.419], [7.945, 7.997, 16.236], [9.427, 5.911, 17.67], [9.449, 3.929, 14.711], [6.311, 2.371, 14.688], [7.598, 2.388, 19.656], [3.262, 5.11, 13.468], [5.1, 4.95, 15.311], [3.717, 5.569, 14.952]]}, "structure_after_r2SCAN": {"cell_angstrom": [10.5, 10.5, 30.0], "elements": "O O O O O O Si Si Si O O O Si O Si Si Si Si O O O O O Si O O O Si O O Si O O O Si O O O Si O O Si O O O O O Si Si O Si O O O O O Si O O Si O Si O Si Si Si O O Si O O O O Hf Hf O Hf Hf O O Hf O O O Hf O O O O O O O Hf O Hf O O O O O Hf Hf O O O Hf Hf Hf O Hf O Hf O O O Hf O Hf O O O O O Hf O O O O O Hf O O Hf O Hf O O O Hf O O Hf Hf O P O O P Sr O O Sr O O O O O O O P O P P O O O O O P", "tags": "1100110000001101000110000111010110110110110000010000101110000101010101111222211212222121212221212122212221121111211212122121111222121111111122121111111111111111111111111", "positions_angstrom": [[0.825, 5.64, 12.133], [3.153, 5.552, 10.805], [2.245, 6.961, 5.912], [9.739, 0.756, 5.126], [0.302, 1.192, 10.872], [6.858, 10.128, 10.239], [4.377, 3.445, 6.694], [8.325, 4.834, 6.474], [2.793, 5.748, 6.841], [3.972, 4.904, 6.062], [1.731, 2.239, 8.764], [9.006, 8.667, 5.454], [3.808, 0.89, 11.489], [3.596, 9.95, 12.203], [6.05, 4.673, 8.702], [7.81, 0.361, 11.327], [5.438, 9.182, 6.53], [8.047, 7.608, 6.251], [8.058, 1.578, 6.897], [2.628, 1.958, 11.226], [3.458, 8.047, 10.309], [2.16, 9.079, 7.663], [0.265, 2.458, 6.702], [9.608, 6.411, 8.485], [4.755, 3.789, 8.254], [6.981, 4.014, 9.873], [2.754, 7.371, 12.666], [0.127, 10.113, 11.115], [3.973, 8.956, 5.855], [8.944, 4.277, 11.716], [6.451, 1.424, 6.774], [8.136, 1.86, 10.757], [2.439, 4.397, 15.866], [10.213, 9.863, 7.333], [10.299, 4.93, 11.104], [0.665, 3.745, 10.451], [1.187, 9.284, 5.256], [5.416, 6.02, 9.451], [6.167, 1.86, 13.144], [9.506, 5.06, 7.587], [9.682, 5.992, 10.034], [2.45, 5.832, 12.275], [5.422, 9.258, 8.173], [1.712, 4.614, 7.313], [3.032, 2.526, 6.58], [6.487, 8.022, 6.124], [5.645, 2.652, 6.062], [3.859, 6.548, 9.692], [9.346, 2.083, 6.036], [3.34, 6.514, 8.153], [2.411, 8.58, 6.127], [6.914, 4.845, 7.321], [7.075, 0.592, 12.749], [8.411, 7.38, 7.86], [0.279, 9.446, 9.691], [9.111, 9.955, 11.632], [1.34, 2.294, 10.324], [0.404, 7.352, 8.256], [8.251, 6.157, 5.537], [1.647, 2.975, 7.335], [6.047, 0.08, 5.971], [2.77, 8.656, 11.713], [5.942, 1.275, 8.307], [7.719, 3.369, 11.164], [10.173, 9.781, 5.712], [5.645, 10.479, 9.216], [8.738, 3.546, 5.553], [4.356, 0.451, 10.038], [0.667, 8.96, 8.277], [6.791, 3.259, 12.522], [1.25, 9.269, 11.896], [4.754, 1.75, 12.436], [1.558, 3.719, 21.34], [1.511, 3.862, 23.436], [8.508, 3.856, 23.442], [-0.241, -0.28, 23.144], [-0.236, 6.445, 24.537], [0.012, 8.73, 17.818], [4.027, 9.356, 18.862], [6.762, 4.971, 23.157], [7.706, 0.898, 18.195], [6.762, -0.278, 23.151], [5.014, 5.301, 24.968], [-0.256, 2.442, 22.953], [3.26, 1.192, 24.537], [-0.474, 8.537, 19.882], [1.509, 0.052, 24.954], [2.483, 5.084, 18.509], [5.008, 2.49, 24.922], [1.459, 9.082, 21.418], [1.519, 7.745, 24.9], [3.278, 7.694, 22.949], [-0.245, 1.193, 24.536], [8.779, 8.438, 16.561], [3.269, 6.447, 24.537], [6.287, 6.351, 20.003], [8.515, 7.742, 24.914], [8.556, -0.095, 21.336], [1.515, 5.305, 24.96], [1.503, 2.492, 24.903], [5.014, 9.107, 23.433], [0.02, 0.059, 20.697], [8.511, 0.047, 24.962], [3.264, -0.278, 23.142], [5.019, 7.743, 24.912], [6.576, 0.417, 21.017], [3.228, 9.96, 20.556], [5.014, 3.856, 23.445], [5.308, 3.951, 18.507], [1.009, 1.147, 17.895], [8.295, 3.89, 21.342], [3.194, 2.618, 20.801], [5.006, 0.047, 24.96], [-0.118, 1.945, 19.612], [8.364, 4.65, 18.858], [6.758, 1.193, 24.544], [5.145, 9.134, 21.218], [8.51, 9.106, 23.435], [1.376, -0.406, 19.155], [8.517, 5.3, 24.966], [3.268, 2.443, 22.956], [9.867, 4.52, 16.907], [3.266, 4.969, 23.152], [3.686, 3.701, 17.466], [1.931, 1.03, 21.094], [4.533, 1.06, 20.724], [0.233, 2.29, 16.357], [8.502, 2.49, 24.92], [6.756, 2.44, 22.959], [1.512, 9.111, 23.429], [9.548, 0.07, 18.195], [-0.239, 4.968, 23.151], [5.617, 8.116, 19.309], [-0.079, 5.536, 20.31], [-0.371, 3.659, 20.678], [1.167, 10.0, 16.699], [6.844, 9.849, 19.307], [1.762, 7.473, 17.796], [0.49, 7.229, 20.955], [4.911, 3.789, 21.252], [-0.242, 7.693, 22.951], [6.767, 6.447, 24.544], [6.475, 4.398, 20.093], [6.768, 7.691, 22.954], [5.254, 1.107, 15.766], [8.352, 2.502, 17.054], [4.663, -0.033, 15.017], [9.462, 3.113, 16.198], [7.012, 4.911, 14.601], [4.139, 6.887, 18.317], [6.307, 0.653, 16.777], [3.472, 8.776, 16.417], [7.843, 6.013, 16.812], [9.834, 6.673, 18.086], [7.073, 7.375, 14.963], [6.415, 8.023, 17.343], [3.26, 6.726, 15.196], [2.365, 6.998, 20.143], [2.619, 2.366, 18.624], [2.68, 6.587, 18.683], [4.224, 2.001, 16.43], [7.512, 7.61, 16.369], [8.996, 5.493, 17.785], [8.997, 3.467, 14.827], [6.065, 2.075, 14.74], [7.112, 1.928, 19.753], [3.091, 4.911, 13.452], [4.773, 4.699, 15.411], [3.382, 5.251, 15.024]]}, "run_times": ["melt and quench of 2 cells with the learned potential PET-MAD, 64 runs (169 atoms): 3,320 to 8,867 s each on 4 vCPUs (AMD EPYC).", "r²SCAN relaxation, 127 runs (169 atoms): 142 to 1,340 s each on 16 vCPUs (AMD EPYC, Intel Xeon).", "HSE06 single point, 4 runs (169 atoms): 420 to 1,516 s each on 16 vCPUs (AMD EPYC, Intel Xeon)."]}